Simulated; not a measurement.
{"formula": "TiF3", "space_group": "Cmmm", "property": "effective masses", "method": {"name": "r²SCAN+U without spin–orbit coupling or phonons, as the bare bands' conductivity masses, averaged over each edge's carriers at 300 K", "program": "The DFT code and BoltzTraP2 26.3.1"}, "notes": ["A carrier's mass is the harmonic mean over directions.", "The distance to the next band is the least at one k-point, among the states within 0.1 eV of the edge.", "The moments are held in their order, which a real crystal may have lost at 300 K. Another order, even of nearly the same energy, can halve or double a heavy mass.", "The magnetic cell is 4 times as large as the crystal's primitive cell. That folds the bands, so the next band can be the same one, brought from another wavevector.", "These masses can depend strongly on the U, and with the same U two codes differed by a quarter in one of our tests. Real carriers in such a crystal may hop as small polarons, which are left out.", "The remaining notes are on the crystal's structure and ground state.", "In our tests on five chlorides and bromides, the gap in r²SCAN with a U was up to 1.5 eV too narrow. We have tested no fluoride, whose gap may be several eV too narrow.", "r²SCAN+U can choose the wrong magnetic order, or give one to a crystal that really has none.", "A U can give moments to a compound with one d electron that really has none, as it does the metal SrVO₃, and VO₂, whose ions really pair.", "With a U, an order of the d orbitals can distort a crystal far more than it really does."], "caution": "Some of these results are doubtful; see the notes after them.", "values": {"electron_mass_mₑ": 2.6, "electron_masses_by_direction_mₑ": {"along a": 1.4, "along b": 2.4, "along c": 24}, "electron_density_of_states_mass_mₑ": 3.6, "effective_density_of_conduction_states_at_300_K_per_cm3": 1.7e+20, "distance_to_the_next_conduction_band_of_its_spin_eV": 0.05, "hole_mass_mₑ": 7.4, "hole_masses_by_direction_mₑ": {"along a": 4.1, "along b": 9.0, "along c": 20}, "hole_density_of_states_mass_mₑ": 7.1, "effective_density_of_valence_states_at_300_K_per_cm3": 4.8e+20, "distance_to_the_next_valence_band_of_its_spin_eV": 0.3}, "structure": {"cell": {"a": 5.421, "b": 5.709, "c": 3.971}, "sites": [["Ti", "2a", 0, 0, 0], ["F", "2d", 0, 0, 0.5], ["F", "4e", 0.25, 0.25, 0]], "relaxed_in": "r²SCAN+U (U = 1.4 eV on Ti)", "starting_structure": "a calculated one from the Alexandria database"}, "ground_state": {"method": "r²SCAN+U", "program": "dft", "energy_above_hull_meV_per_atom": 19, "magnetic_order": "antiferromagnetic"}, "notes_on_the_results": {"notes": ["The gap of these bands, 1.22 eV, is well under HSE06's, 2.43, but HSE06 can overstate the gaps of such compounds, so either may be the nearer.", "The remaining notes are on the crystal's structure and ground state.", "The crystal's relaxation began in space group R-3m with 4 atoms in the primitive cell, and didn't keep that symmetry.", "The crystal lies 19 meV per atom above another structure of this formula, one from the Materials Project in space group C2/c.", "The pattern of the opposed spins is in doubt, since the order that was lowest in rougher runs seems to lack a change of structure by which the ground state gained."], "on_the_method": {"known_error": "We have no test on magnets or on bands as narrow as its holes', whose masses depend strongly on the functional and the U, and whose real carriers often hop as small polarons."}}, "run_times": {"this_property": ["r²SCAN+U single point with band energies, 5 runs (16 atoms, 216 k-points, spin-polarised): from 12 s (bands at 67 k-points) to 37 s (bands at 285 k-points) on 16 vCPUs (AMD EPYC), summing to 2.1 min.", "BoltzTraP2, band interpolation and Boltzmann transport (16 atoms, 8 bands, 579 irreducible k-points): 8 s on 4 vCPUs (Intel Xeon).", "Together these used 35 vCPU-minutes."]}}